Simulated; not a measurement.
{"formula": "Nb2PtSn", "space_group": "P4/mmm", "property": "Bader charges", "method": {"name": "r²SCAN, with Bader's analysis of the density", "program": "our DFT code", "known_error": "In our tests on over 100 crystals, our DFT code's and VASP's mean charges of an element differed by 0.01 e in the median, and by about 0.3 e at most, in perchlorates, where our DFT code's match a calculation with all the electrons."}, "notes": ["A Bader charge is not an oxidation state: in a salt it's usually smaller, and in an alloy it also counts how the atoms share the space.", "Our own script averages the atoms' charges, and gives any maximum of the density on a bond between two like atoms of a non-metal or metalloid to those atoms.", "Electrons between the atoms, as in an electride, count as an atom's unless the density has a maximum there.", "The values leave out spin–orbit coupling."], "structure": {"cell": {"a": 3.993, "c": 4.45}, "sites": [["Nb", "2e", 0, 0.5, 0.5], ["Pt", "1a", 0, 0, 0], ["Sn", "1c", 0.5, 0.5, 0]], "relaxed_in": "r²SCAN", "starting_structure": "a calculated one from the Alexandria database"}, "values": {"mean_charges_e": {"Nb": 0.79, "Pt": -1.57, "Sn": -0.01}, "mean_basin_volumes_Å3": {"Nb": 15.2, "Pt": 22.1, "Sn": 18.4}}, "ground_state": {"method": "r²SCAN", "program": "our DFT code", "energy_above_hull_meV_per_atom": 72, "magnetic_order": "none"}, "run_times": {"this_property": ["Our DFT code, r²SCAN single point with Bader charges (4 atoms, 2,880 k-points): 17 s on 4 vCPUs (AMD EPYC)."]}}